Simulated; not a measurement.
{"formula": "Sc2MgCu", "space_group": "P4/mmm", "property": "relaxed structure and formation energy", "method": {"name": "r²SCAN", "program": "dft", "known_error": "On alloys and other crystals with few anions or none in our tests, it missed measured formation enthalpies by 0.05 eV per atom and volumes by 1.5% on average. Its competing phases and elements may have used any of our builds. Put on one zero, their energies agreed within 0.13 meV per atom in nine of ten, but about one magnetic run in fifty ended in another state."}, "notes": ["A learned potential took the relaxation's first steps, and DFT finished it. No distortion of lower symmetry was looked for, except any that an order of spins or orbitals brings, so the crystal may be unstable against one.", "The hull is built from a list of measured and predicted phases of these elements, in the same method. Most of those were relaxed by a learned potential and then loosely by DFT, which in a few left the potential's cell as it was.", "In our tests the cohesive energies of 22 transition metals missed by 0.4 eV per atom on average, and a compound carries its elements' errors in proportion.", "The states at the Fermi level are averaged over about 0.1 eV.", "The formation energy is relative to hcp Sc (ferromagnetic in r²SCAN, unlike the real metal; the moments lower that metal by about 40 meV per Sc atom), hcp Mg and fcc Cu."], "structure": {"cell": {"a": 3.253, "c": 7.69}, "sites": [["Sc", "2g", 0, 0, 0.2964], ["Mg", "1c", 0.5, 0.5, 0], ["Cu", "1d", 0.5, 0.5, 0.5]], "relaxed_in": "r²SCAN", "before_relaxation": {"source": "a calculated one from the Alexandria database", "space_group": "P4/mmm", "cell": {"a": 3.265, "c": 7.693}, "sites": [["Sc", "2g", 0, 0, 0.2928], ["Mg", "1c", 0.5, 0.5, 0], ["Cu", "1d", 0.5, 0.5, 0.5]]}}, "values": {"formation_energy_eV_per_atom": -0.154, "energy_above_hull_meV_per_atom": 7, "cohesive_energy_eV_per_atom": 3.57, "band_gap_eV": 0.0, "states_at_fermi_level_per_eV_per_atom": 0.6, "unenhanced_sommerfeld_coefficient_mJ_per_K2_per_mol_of_atoms": 1.42, "density_g_per_cm3": 3.63, "volume_Å3_per_atom": 20.35, "magnetic_order": "none", "dimensions_of_bonding": 3, "is_polar": false, "nearest_neighbours_Å": {"Sc–Cu": 2.78, "Sc–Mg": 3.24}, "neighbours": {"Sc": "4 Cu at 2.78 Å, 5 Sc (1 at 3.13 and 4 at 3.25 Å) and 4 Mg at 3.24 Å", "Mg": "8 Sc at 3.24 Å and 4 Mg at 3.25 Å [cuboctahedron]", "Cu": "8 Sc at 2.78 Å and 4 Cu at 3.25 Å"}, "shortest_distances_of_other_pairs_Å": {"Mg–Cu": 3.85}, "lowest_mixture_of_other_formulas": [{"formula": "Sc2Mg2Cu", "space_group": "I4/mmm", "share_of_atoms": 0.625, "formation_energy_eV_per_atom": -0.134, "structure_is_from": "Alexandria"}, {"formula": "Sc2Cu", "space_group": "Pnma", "share_of_atoms": 0.375, "formation_energy_eV_per_atom": -0.205, "structure_is_by_analogy": true}], "energy_above_that_mixture_meV_per_atom": 7}, "notes_on_the_results": {"notes": ["Learned potentials relaxed some other structures of this formula and put them higher, and DFT didn't calculate them. The nearest is in space group Fm-3m, and is estimated to lie about 90 meV per atom higher.", "The relaxed crystal is itself among the listed phases, one from Alexandria.", "No lower state came from starting with parallel or opposed spins."]}, "run_times": {"relaxation_and_ground_state": ["The learned potential PET-MAD, first guess at the structure, which DFT may not use (4 atoms): 13 s on 4 vCPUs (AMD EPYC).", "r²SCAN single point, 11 runs: from 4 s (4 atoms, 100 k-points, spin-polarised) to 25 s (8 atoms, 256 k-points, spin-polarised, light settings) on 4 vCPUs (AMD EPYC), summing to 2.3 min.", "r²SCAN relaxation (4 atoms, 486 k-points, 5 steps): 6 s on 4 vCPUs (AMD EPYC).", "r²SCAN relaxation (4 atoms, 2,400 k-points, 6 steps): 11 s on 16 vCPUs (AMD EPYC).", "r²SCAN single point with band energies (4 atoms, 576 k-points, bands at 228 k-points): 10 s on 4 vCPUs (AMD EPYC).", "Together these used 14 vCPU-minutes."]}}